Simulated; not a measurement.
{"formula": "LaNiC2", "space_group": "Amm2", "property": "pair of antisites", "of": {"defect": "La and Ni on each other's sites", "ends_as": "another defect, in which an exchanged atom lies far from the site that it was given", "charge": 0}, "method": {"name": "r²SCAN supercell, relaxed in a fixed cell", "program": "dft", "known_error": "It wasn't checked against measurement; in our tests larger cells changed it by up to 0.52 eV, and may change it by more where the two atoms aren't neighbours or leave their sites."}, "notes": ["Two nearby atoms of unlike elements, from among La and Ni, were exchanged in a supercell of 64 atoms that repeats every 10.1 Å, and all atoms were relaxed in the fixed cell."], "caution": "Some of these results are doubtful; see the notes after them.", "structure": {"cell": {"a": 4.012, "b": 4.535, "c": 6.115}, "sites": [["La", "2a", 0, 0, 0], ["Ni", "2b", 0.5, 0, 0.389], ["C", "4e", 0.5, 0.1495, 0.6986]], "relaxed_in": "r²SCAN", "starting_structure": "a calculated one from the Materials Project"}, "values": {"energy_to_exchange_two_nearby_atoms_eV": 6.54}, "ground_state": {"method": "r²SCAN", "program": "dft", "energy_above_hull_meV_per_atom": 0, "magnetic_order": "none"}, "notes_on_the_results": {"notes": ["The cheapest pair that stays exchanged is La–Ni (4.24 Å), whose exchange takes 6.54 eV.", "The exchanged Ni ends 1.2 Å from the site that it was given, so the energy is that of what the swap turns into, and not of a plain pair of antisites. The distances that shorten by 0.4 Å or more, to under 3.6 Å, are 1 La–La from 4.24 to 3.55 Å, 2 La–Ni from 3.81 to 3.01 Å, 4 C–Ni from 2.81 to 1.95 Å, 1 La–Ni from 4.01 to 3.36 Å, 1 Ni–Ni from 4.24 to 3.09 Å, 2 C–C from 3.19 to 2.71 Å and 4 more, which may include new bonds. In all, 1 Ni, 1 La and 2 C move by 0.7 to 1.2 Å.", "A learned potential (PET-OMat) gave DFT its first guess. It also pushed the atoms around this pair to look for other minima, and the lowest that it reached in that way led DFT to a higher form. Also relaxed: La–Ni (4.24 Å) from a pushed guess, 0.22 eV higher. That comparison is only on the relaxation's coarser k-points. La–Ni (3.10 Å) doesn't count, since on relaxing one of the two atoms goes back to its own site. But the exchange of La–Ni (3.10 Å) then leaves another defect, with an atom of Ni 2.4 Å from the nearest Ni site. That takes only about 2.5 eV, on the relaxation's k-points and with no further check, so the crystal may disorder more easily than its swap suggests."]}, "run_times": {"this_property": ["The learned potential PET-OMat, relaxations of a supercell with an antisite pair, 2 runs (64 atoms, 1 defect position): 47 to 89 s each on 16 vCPUs (AMD EPYC).", "r²SCAN relaxation in a fixed cell, 4 runs (64 atoms, 3×3×3 k-mesh): from 67 s (5 steps) to 11 min (26 steps) on 16 vCPUs (Intel Xeon), summing to 17 min.", "r²SCAN single point, 7 runs (64 atoms): from 87 s (3×3×3 k-mesh, spin-polarised) to 6.7 min (192 k-points) on 16 vCPUs (Intel Xeon), summing to 24 min.", "r²SCAN single point, 2 runs (4 atoms): 9 s (432 k-points) and 32 s (3,072 k-points) on 4 vCPUs (Intel Xeon).", "Together these used 12 vCPU-hours.", "Its runs, timed or not, include those on the perfect crystal."]}}